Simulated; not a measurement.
{"formula": "Li2SnO3", "space_group": "C2/c", "property": "band gap under pressure", "method": {"name": "r²SCAN, from cells of slightly less and more volume with the shape and atoms relaxed, at 0 K", "program": "dft", "known_error": "In our tests of r²SCAN on nine mostly stiff crystals without moments, the gap's dE/d ln V was on average 1.0 eV from the measured one and its dE/dP 7 meV per GPa, though a soft crystal's error per GPa can be many times that."}, "notes": ["The slopes leave out spin–orbit coupling, which can change them.", "The remaining notes are on the crystal's structure and ground state.", "The gap in r²SCAN is typically 20 to 30% too narrow, by our tests."], "values": {"gap_slope_with_pressure_meV_per_GPa": 47.2, "gap_slope_with_log_volume_eV": -4.55, "least_direct_gap_slope_with_log_volume_eV": -4.55, "hydrostatic_bulk_modulus_GPa": 96.4}, "structure": {"cell": {"a": 5.287, "b": 9.182, "c": 9.984, "beta": 100.33}, "sites": [["Li", "4c", 0.25, 0.25, 0], ["Li", "4e", 0, 0.5852, 0.25], ["Li", "8f", 0.2354, 0.4222, 0.4991], ["Sn", "4e", 0, 0.2497, 0.25], ["Sn", "4e", 0, 0.9172, 0.25], ["O", "8f", 0.1108, 0.0832, 0.1331], ["O", "8f", 0.1346, 0.4076, 0.1305], ["O", "8f", 0.1362, 0.2404, 0.6331]], "relaxed_in": "r²SCAN", "starting_structure": "a calculated one from the Materials Project"}, "ground_state": {"method": "r²SCAN", "program": "dft", "energy_above_hull_meV_per_atom": 0, "band_gap_eV": 4.12, "band_gap_with_spin_orbit_eV": 4.12, "magnetic_order": "none"}, "notes_on_the_results": {"notes": ["With 2% less and more volume (steps of 0.02 in ln V), and the shape and atoms relaxed, the pressure changes by +2.02 and −1.84 GPa, which is a bulk modulus of 96.4 GPa. Each 1% of volume changes a by 0.25%, b by 0.29% and c by 0.46%, and the angles too.", "The r²SCAN gap changes by +91 meV when squeezed and by −91 meV when stretched, so dE/d ln V is −4.55 eV and dE/dP is 47.2 meV per GPa.", "The least direct gap changes by +87 meV when squeezed and by −95 meV when stretched, so its dE/d ln V is −4.55 eV and its dE/dP is 47.2 meV per GPa."]}, "run_times": {"this_property": ["r²SCAN relaxation in a fixed cell, 7 runs (24 atoms, 144 k-points): from 9 s (1 step) to 20 s (5 steps) on 16 vCPUs (AMD EPYC), summing to 1.9 min.", "r²SCAN single point with band energies, 3 runs (24 atoms, bands at 68 k-points): from 8 s (40 k-points) to 10 s (45 k-points) on 16 vCPUs (AMD EPYC), summing to 28 s.", "Together these used 38 vCPU-minutes."]}}